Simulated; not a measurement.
{"formula": "RbTl2GeS3", "space_group": "C2/m", "property": "orbital make-up of the electronic states", "method": {"name": "r²SCAN+rVV10, with Löwdin's projections of the states", "program": "our DFT code", "known_error": "In our tests on 61 crystals, our DFT code and VASP agreed within 0.05 eV on a centre and 1 point on a share nine times in ten, but another choice of orbitals often changes a share by 10 to 60% of itself, and typically moves a centre by 0.1 eV, or by 0.3 for an early metal's d and 0.7 for a metal's p."}, "notes": ["Our DFT code projects the states on free atoms' orbitals, made orthogonal by Löwdin's method, and our own script averages over energy, so counts and shares are approximate.", "A shell's centre is the mean energy of the middle 80% of its filled states, over all its element's atoms, and its marks are the means around their 10% and 90% points. Its count includes its share of the bonds, so a formally empty shell has one too.", "Energies are from the valence-band top, and states are counted down to −17 eV. A shell may have gaps between its marks, so its centre is a mean and needn't be a level. Weight in a distant band can pull a mark far out, and the centre too.", "The shares of the highest filled and the lowest empty state are means over any states that are degenerate with them. Those within 0.3 eV can differ, since a flatter band nearby can outweigh that state.", "The rest of the states lies in shells that aren't named, such as most elements' outer s, or in no orbital, as between the atoms. Most metals' empty p shells aren't projected on, so their neighbours' counts and shares take in part of that weight.", "These states are calculated without spin–orbit coupling, which would split Rb 4p and Tl 6p.", "The remaining notes are on the crystal's structure and ground state.", "The gap in r²SCAN+rVV10 is typically 20 to 30% too narrow, by our tests.", "With spin–orbit coupling a gap in r²SCAN+rVV10 is usually too narrow, so it needn't be nearer the real one than the gap without."], "structure": {"cell": {"a": 8.637, "b": 12.452, "c": 8.1, "beta": 112.66}, "sites": [["Rb", "4g", 0, 0.1579, 0], ["Tl", "4f", 0.25, 0.25, 0.5], ["Tl", "4i", 0.2973, 0, 0.8123], ["Ge", "4i", 0.3854, 0, 0.3529], ["S", "4i", 0.1399, 0, 0.3784], ["S", "8j", 0.0841, 0.3553, 0.7929]], "relaxed_in": "r²SCAN+rVV10", "starting_structure": "a calculated one, made by putting other elements into a structure from the Materials Project or the Crystallography Open Database and relaxing it with the learned potential PET-OMat"}, "values": {"filled_shells": {"Rb 4p": {"electrons_per_atom": 6.0, "centre_eV": -10.78, "lower_mark_eV": -11.1, "upper_mark_eV": -10.6}, "Tl 6s": {"electrons_per_atom": 1.9, "centre_eV": -4.52, "lower_mark_eV": -5.7, "upper_mark_eV": -0.9}, "Tl 6p": {"electrons_per_atom": 0.9, "centre_eV": null, "lower_mark_eV": null, "upper_mark_eV": -1.1}, "Ge 4s": {"electrons_per_atom": 1.2, "centre_eV": -9.5, "lower_mark_eV": -13.9, "upper_mark_eV": -5.1}, "Ge 4p": {"electrons_per_atom": 2.3, "centre_eV": null, "lower_mark_eV": null, "upper_mark_eV": -2.0}, "S 3p": {"electrons_per_atom": 4.7, "centre_eV": -2.07, "lower_mark_eV": -5.1, "upper_mark_eV": -0.6}}, "shares_within_0.3_eV_of_the_valence_band_top_percent": {"S 3p": 73, "Tl 6s": 14, "Ge 4p": 4, "Tl 6p": 3, "Ge 4s": 2, "the rest": 4}, "shares_within_0.3_eV_of_the_conduction_band_bottom_percent": {"Tl 6p": 72, "S 3p": 8, "Ge 4s": 4, "Ge 4p": 3, "Tl 6s": 1, "the rest": 13}, "shares_of_the_highest_filled_state_percent": {"S 3p": 78, "Ge 4p": 6, "Tl 6s": 5, "Ge 4s": 5, "Tl 6p": 2, "the rest": 4}, "shares_of_the_lowest_empty_state_percent": {"Tl 6p": 76, "S 3p": 5, "Ge 4s": 4, "Ge 4p": 3, "the rest": 11}}, "ground_state": {"method": "r²SCAN+rVV10", "program": "our DFT code", "energy_above_hull_meV_per_atom": 16, "magnetic_order": "none"}, "notes_on_the_results": {"notes": ["Part of Tl 6p lies far down, among the s bands, which pull its lower mark down to −12.7 eV, and can pull its centre too, which comes out at −3.75 eV, so neither is given as a value.", "Part of Ge 4p lies far down, among the s bands, which pull its lower mark down to −12.4 eV, and can pull its centre too, which comes out at −5.63 eV, so neither is given as a value.", "The highest energy at which Rb 4p holds most of the states is −10.50 eV, and the next band begins 2.25 eV above that."]}, "run_times": {"this_property": ["Our DFT code, r²SCAN+rVV10 single point with density of states (14 atoms, 4×4×4 k-mesh, 648-point k-mesh for the density of states): 73 s on 16 vCPUs (Intel Xeon)."]}}